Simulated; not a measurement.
{"formula": "Ba2IrGe", "space_group": "Cm", "property": "orbital make-up of the electronic states", "method": {"name": "r²SCAN+rVV10, with Löwdin's projections of the states", "program": "our DFT code", "known_error": "In our tests on 61 crystals, our DFT code and VASP agreed within 0.05 eV on a centre and 1 point on a share nine times in ten, but another choice of orbitals often changes a share by 10 to 60% of itself, and typically moves a centre by 0.1 eV, or by 0.3 for an early metal's d and 0.7 for a metal's p."}, "notes": ["Our DFT code projects the states on free atoms' orbitals, made orthogonal by Löwdin's method, and our own script averages over energy, so counts and shares are approximate.", "A shell's centre is the mean energy of the middle 80% of its filled states, over all its element's atoms, and its marks are the means around their 10% and 90% points. Its count includes its share of the bonds, so a formally empty shell has one too.", "Energies are from the Fermi level, and states are counted down to −12 eV, or −17 for Ba 5p, Ge 4s and Ge 4p. A shell may have gaps between its marks, so its centre is a mean and needn't be a level. Weight in a distant band can pull a mark far out, and the centre too.", "Densities of states are of both spins, and are converged to about 5%, except beside narrow peaks and in dips. Those at the Fermi level are averaged over about 0.1 eV, so beside a steep edge they take in its tail.", "The rest of the states lies in shells that aren't named, such as most elements' outer s, or in no orbital, as between the atoms. Most metals' empty p shells aren't projected on, so their neighbours' counts and shares take in part of that weight.", "The empty d shell of Ba is projected on for the shares, and not for the counts.", "The d shell of Ba is wide enough to take in part of the neighbours' states, so its weight at the Fermi level can be too high.", "These states are calculated without spin–orbit coupling, which would split Ba 5p and Ir 5d."], "values": {"filled_shells": {"Ba 5p": {"electrons_per_atom": 6.0, "centre_eV": -14.01, "lower_mark_eV": -14.3, "upper_mark_eV": -13.7}, "Ir 5d": {"electrons_per_atom": 8.4, "centre_eV": -2.42, "lower_mark_eV": -3.8, "upper_mark_eV": -1.0}, "Ge 4s": {"electrons_per_atom": 1.6, "centre_eV": -8.74, "lower_mark_eV": -10.0, "upper_mark_eV": -4.4}, "Ge 4p": {"electrons_per_atom": 3.3, "centre_eV": -2.92, "lower_mark_eV": -5.8, "upper_mark_eV": -0.4}}, "states_at_the_fermi_level_per_eV_per_atom": 0.8, "mean_states_per_eV_per_atom_in_ranges_from_the_fermi_level": {"−1.5 to 0 eV": 0.6, "−0.3 to 0 eV": 0.78, "0 to 0.3 eV": 0.88, "0 to 1.5 eV": 1.03}, "shares_at_the_fermi_level_percent": {"Ba 5d": 42, "Ir 5d": 26, "Ge 4p": 17, "Ge 4s": 2, "the rest": 13}, "states_at_the_fermi_level_per_eV_per_atom_of_its_element": {"Ba 5d": 0.68, "Ir 5d": 0.82, "Ge 4s": 0.06, "Ge 4p": 0.55}}, "structure": {"cell": {"a": 7.503, "b": 4.37, "c": 9.318, "beta": 109.54}, "sites": [["Ba", "2a", 0, 0, 0], ["Ba", "2a", 0.2048, 0, 0.4941], ["Ir", "2a", 0.4339, 0, 0.2473], ["Ge", "2a", 0.768, 0, 0.2471]], "relaxed_in": "r²SCAN+rVV10", "starting_structure": "a calculated one from the Alexandria database"}, "ground_state": {"method": "r²SCAN+rVV10", "program": "our DFT code", "energy_above_hull_meV_per_atom": null, "magnetic_order": "antiferromagnetic"}, "notes_on_the_results": {"notes": ["Within 1.5 eV of the Fermi level the density of states, per eV and atom and averaged over about 0.1 eV, is highest (1.64) at +1.40 eV.", "The remaining notes are on the crystal's structure and ground state.", "The crystal's relaxation began in space group R3m with 4 atoms in the primitive cell, and didn't keep that symmetry.", "The spin density's absolute value adds up to 0.58 μB per formula unit, and the moments within atomic spheres, without their signs, to 0.02. Before it's relaxed, this state lies 6.3 meV per atom below the one without spin. Another pattern of the spins is too close in energy to rank, so the pattern is in doubt, and with it the bands near the Fermi level. DFT often gives a metal weak moments that the real one lacks, so this one's may not be real.", "The energy above the hull has no value, since the competing phases weren't searched for spins that no one atom holds, which could lower them too. The crystal's state without spin lies at least 76 meV per atom above the hull, by our list of measured and predicted phases in the same method, and perhaps much more."]}, "run_times": {"this_property": ["Our DFT code, r²SCAN+rVV10 single point with density of states, 4 runs (8 atoms, 405 k-points, 2,304-point k-mesh for the density of states, spin-polarised): 3.1 to 17 min each on 16 vCPUs (Intel Xeon), summing to 31 min.", "Of these, the runs added for the analysis of the shells (methods run: r²SCAN+rVV10) used 3.0 vCPU-hours.", "Of these, the runs added for the analysis of the Fermi level (methods run: r²SCAN+rVV10) used 5.3 vCPU-hours.", "A calculation may also rest on runs that weren't added for it."]}}